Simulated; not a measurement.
{"formula": "CePu2Br8", "space_group": "Cm", "property": "band gap", "method": {"name": "HSE06, without phonons or spin–orbit coupling", "program": "dft", "known_error": "We have no test on such magnets, and in our tests on four magnetic dioxides of actinides HSE06 missed the measured gap by 0.3 eV on average."}, "notes": ["Whether the gap is direct is judged in the zone of the magnetic cell, which is twice as large as the crystal's primitive cell and folds its bands.", "HSE06 with spin–orbit coupling isn't set up here for magnets.", "Spin–orbit coupling, which is left out, splits a partly filled f shell, and may change this gap markedly.", "The remaining notes are on the crystal's structure and ground state.", "A partly filled 5f shell has several states in r²SCAN, and a calculation can end in one that is up to 0.1 eV per atom above the lowest, with another gap and another ranking of the magnetic orders.", "r²SCAN+U can choose the wrong magnetic order, or give one to a crystal that really has none."], "caution": "The crystal's structure or ground state is in some doubt; see the notes after the results.", "structure": {"cell": {"a": 9.185, "b": 13.553, "c": 6.988, "beta": 122.92}, "sites": [["Ce", "2a", 0, 0, 0], ["Pu", "4b", 0.176, 0.3131, 0.2367], ["Br", "2a", 0.6376, 0, 0.9383], ["Br", "2a", 0.7455, 0, 0.5011], ["Br", "4b", 0.0447, 0.1352, 0.3751], ["Br", "4b", 0.3324, 0.1288, 0.1791], ["Br", "4b", 0.4039, 0.2849, 0.7883]], "relaxed_in": "r²SCAN+U (U = 1 eV on Ce)", "starting_structure": "a calculated one from the Alexandria database"}, "values": {"band_gap_eV": 0.14, "gap_type": "direct", "least_direct_gap_eV": 0.14, "band_gap_with_spin_orbit_eV": null, "sizes_of_the_largest_moments_within_atomic_spheres_μB": {"Pu": 5.24, "Ce": 0.99}}, "ground_state": {"method": "r²SCAN+U", "program": "dft", "energy_above_hull_meV_per_atom": 28, "band_gap_eV": 0.0, "band_gap_with_spin_orbit_eV": 0.0, "magnetic_order": "antiferromagnetic", "kind_of_order_is_decided_in_this_method": false}, "notes_on_the_results": {"notes": ["The remaining notes are on the crystal's structure and ground state.", "The ground state's moments on plutonium are the spins alone, without the orbital moments that spin–orbit coupling brings. The real moments on plutonium, and their order, may be quite different, or they may vanish.", "The magnetic order is undecided, since the lowest states are too close to rank with confidence.", "The ground state's Fermi level lies less than 0.1 eV above a gap of about 0.5 eV, with 2 electrons between them for every 22 atoms. r²SCAN puts the filled 5f levels of plutonium too high and the empty ones too low, which can close a gap. Such salts are usually insulators, so the real crystal may well have a gap."]}, "run_times": {"this_property": ["HSE06 single point with band energies, with its SCF unconverged, 2 runs (22 atoms, 18 k-points, bands at 5 k-points, spin-polarised): 1.7 to 3.6 min each on 32 vCPUs (Intel Xeon).", "PBEsol+U single point, 2 runs (22 atoms, 9 k-points, spin-polarised): 3.9 to 7.0 min each on 4 vCPUs (Intel Xeon).", "PBEsol+U search for the lowest filling of the orbitals (22 atoms, 9 k-points, spin-polarised, light settings): 22 min on 4 vCPUs (Intel Xeon).", "HSE06 single point with band energies, 2 runs (22 atoms, 18 k-points, spin-polarised): 5.9 h (bands at 5 k-points) and 6.6 h (bands at 8 k-points) on 32 vCPUs (Intel Xeon).", "Together these used 403 vCPU-hours."]}}